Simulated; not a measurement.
{"formula": "Tl3PS4", "space_group": "Pnma", "property": "relaxed structure and ground state", "method": {"name": "PBE", "program": "VASP 6.6.1", "in_general": "The crystal is relaxed with density functional theory in VASP, a plane-wave PAW code, using PBE, a GGA functional, with spin. DFT starts from a learned potential's guess (PET-MAD or PET-OMat) where that lies near the starting structure, and from the starting structure too where the guess goes far. A few collinear magnetic orders are tried wherever a moment survives, and the relaxation keeps the starting symmetry unless such an order lowers it. All this is at 0 K, for perfectly ordered crystals, without zero-point energy, spin–orbit coupling, a Hubbard U or long-range dispersion forces. VASP gives the energies, forces and stresses, and our own optimiser moves the atoms and the cell, with the stress corrected for the finite cutoff.", "caveats": ["Spin–orbit coupling, which is left out, may narrow this gap. In our tests on 202 insulators with thallium, pooled over methods from PBE and r²SCAN to hybrids and G₀W₀, it took 0.15 eV off the gap in the median, and up to 1.0."]}, "structure": {"cell": {"a": 9.151, "b": 11.135, "c": 9.251}, "sites": [["Tl", "4c", 0.096, 0.25, 0.1101], ["Tl", "8d", 0.0679, 0.5559, 0.3024], ["P", "4c", 0.2196, 0.25, 0.5278], ["S", "4c", 0.013, 0.25, 0.4403], ["S", "4c", 0.1955, 0.25, 0.7521], ["S", "8d", 0.1667, 0.5982, 0.9678]], "relaxed_in": "PBE", "starting_structure": "a measured one from the Crystallography Open Database", "before_relaxation": {"space_group": "Pnma", "cell": {"a": 8.733, "b": 10.849, "c": 8.959}, "sites": [["Tl", "4c", 0.1219, 0.25, 0.1115], ["Tl", "8d", 0.0551, 0.5488, 0.3029], ["P", "4c", 0.224, 0.25, 0.527], ["S", "4c", 0.011, 0.25, 0.438], ["S", "4c", 0.202, 0.25, 0.755], ["S", "8d", 0.16, 0.5964, 0.965]]}}, "values": {"volume_Å3_per_atom": 29.46, "density_g_per_cm3": 5.44, "formation_energy_eV_per_atom": -0.433, "band_gap_eV": 2.31, "least_direct_gap_eV": 2.33, "magnetic_order": "none"}, "measured": ["Measured at an unlisted temperature: a = 8.733 Å, b = 10.849 Å and c = 8.959 Å (Bulletin de la Societe Chimique de France, page 429, 1981; COD 1530880). The relaxed volume is 11.1% larger. In the measured cell, the relaxed fractional coordinates put every atom within 0.23 Å of its measured place."], "notes_on_the_results": {"notes": ["Relaxed Tl₃PS₄: space group Pnma, 32 atoms in the primitive cell, 29.46 Å³ per atom, 5.44 g/cm³", "Neighbours: Tl1 has 4 S (2 at 3.03, 1 at 3.15 and 1 at 3.43 Å) [TlS₄, with angles of 68, 89, 92 and 179°; 1 more S at 3.84 Å]. Tl2 has 7 S at 3.09 to 3.71 Å [1 more S at 4.27 Å]. P has 4 S (3 at 2.06 and 1 at 2.09 Å). S1 has 1 P at 2.06 Å and 5 Tl (1 at 3.15, 2 at 3.30 and 2 at 3.67 Å). S2 has 1 P at 2.09 Å and 5 Tl (2 at 3.09, 2 at 3.28 and 1 at 3.43 Å). S3 has 1 P at 2.06 Å and 3 Tl (1 at 3.03, 1 at 3.26 and 1 at 3.34 Å). The shortest Tl–P distance is 3.67 Å and Tl–Tl 3.85 Å.", "Formation energy: −0.433 eV per atom, from hcp Tl (space group P6_3/mmc), black P (space group Cmce; measured enthalpies usually start from red P or else from white P, which lies higher) and orthorhombic S₈ (space group Fddd).", "Magnetism: no moments survive from a start with parallel spins.", "Band gap (PBE): 2.31 eV, indirect, from Γ to a point near k = (0, 0.22, 0). At their nearest, the two edges' k-points lie 0.13 Å⁻¹ apart. The least direct gap is 2.33 eV, at a point near k = (0.08, 0, 0). Spin–orbit coupling, which is left out, may narrow this gap. In our tests on 202 insulators with thallium, pooled over methods from PBE and r²SCAN to hybrids and G₀W₀, it took 0.15 eV off the gap in the median, and up to 1.0. Here k is in the reciprocal axes of the conventional cell."]}, "run_times": {"this_calculation": ["The learned potential PET-MAD, first guess at the structure, which DFT may not use (32 atoms): 10 s on 4 vCPUs (Intel Xeon).", "VASP, PBE single point (32 atoms, 8 k-points, spin-polarised, light settings): 3.8 min on 32 vCPUs (AMD EPYC).", "The learned potential PET-OMat, finite-difference Hessian to precondition DFT's relaxation, 2 runs (32 atoms): 9 to 10 s each on 4 vCPUs (Intel Xeon).", "VASP, PBE relaxation, 2 runs (32 atoms): 9.9 min (8 k-points, 5 steps) and 10 min (24 k-points, 3 steps) on 32 vCPUs (AMD EPYC).", "VASP, PBE single point with band energies (32 atoms, 18 k-points, bands at 65 k-points): 14 min on 32 vCPUs (AMD EPYC).", "Together these used 20 vCPU-hours."]}}